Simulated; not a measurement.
{"formula": "Mo3Mn3B4", "space_group": "Amm2", "property": "magnetic moments under pressure", "method": {"name": "r²SCAN, from cells of slightly less and more volume with the shape and atoms relaxed, at 0 K", "program": "dft", "known_error": "In our tests of r²SCAN on three strongly magnetic metals, the net moment's fall with pressure was within 12% of the measured one in two of them, but three times too small in YFe₂, and in 29 crystals whose d ln m/d ln V was 1 or more, another meta-GGA found no magnetic order in half, and typically differed by a factor of two in the rest."}, "notes": ["The remaining notes are on the crystal's structure and ground state.", "r²SCAN can give a metal moments that are too large, or that the real one lacks, and can choose the wrong order."], "caution": "The crystal's structure or ground state is in some doubt; see the notes after the results.", "structure": {"cell": {"a": 3.133, "b": 8.129, "c": 8.062}, "sites": [["Mo", "2a", 0, 0, 0], ["Mo", "4d", 0, 0.1765, 0.3273], ["Mn", "2a", 0, 0, 0.6483], ["Mn", "4e", 0.5, 0.2466, 0.5776], ["B", "2b", 0.5, 0, 0.2143], ["B", "2b", 0.5, 0, 0.4469], ["B", "4e", 0.5, 0.1102, 0.8176]], "relaxed_in": "r²SCAN", "starting_structure": "a calculated one from the Materials Project"}, "values": {"log_moment_slope_with_log_volume": 1.89, "hydrostatic_bulk_modulus_GPa": 248}, "ground_state": {"method": "r²SCAN", "program": "dft", "energy_above_hull_meV_per_atom": 25, "magnetic_order": "antiferromagnetic", "kind_of_order_is_decided_in_this_method": false}, "notes_on_the_results": {"notes": ["With 2% less and more volume (steps of 0.02 in ln V), and the shape and atoms relaxed, in the same magnetic order, the pressure changes by +5.20 and −4.71 GPa, which is a bulk modulus of 248 GPa. Each 1% of volume changes a by 0.31%, b by 0.30% and c by 0.39%.", "The integral of the spin density's size, which is 0.89 μB per atom, changes by −3.77% when squeezed and by +3.80% when stretched, so d ln m/d ln V is 1.89.", "The remaining notes are on the crystal's structure and ground state.", "The magnetic order is undecided, since the lowest states are too close to rank with confidence."]}, "run_times": {"this_property": ["r²SCAN relaxation in a fixed cell, 6 runs (20 atoms, 450 k-points, spin-polarised): from 37 s (2 steps) to 58 s (4 steps) on 16 vCPUs (AMD EPYC), summing to 4.8 min."]}}